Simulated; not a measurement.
{"formula": "RbPb2Cl5", "space_group": "P2_1/c", "property": "an insulator's optical gap, which is its quasiparticle gap less the exciton's binding", "method": {"name": "G₀W₀ with the Bethe–Salpeter equation, starting from the crystal as relaxed in r²SCAN+rVV10", "program": "dft", "as_run": ["Optical gap by G₀W₀ and the Bethe–Salpeter equation, in the DFT code, from r²SCAN's states on its structure from r²SCAN+rVV10. Spin–orbit coupling, phonons and the ions' screening are left out."], "by_quantity": ["optical gap: G₀W₀ and the Bethe–Salpeter equation, for the lowest exciton, which may be dark or indirect; estimated for the indirect exciton, with the direct one at 5.06 eV"], "in_general": "The lowest singlet exciton's binding energy is taken off G₀W₀'s gap from r²SCAN, which copper can make 1 eV too low. Spin–orbit coupling, phonons and the ions' screening are left out. The result missed 45 measured optical gaps above 3 eV by 0.4 eV on average, against HSE06's 0.8. It was 0.3 eV too high in d⁰ and f⁰ oxides under 5 eV, probably partly because our basis is incomplete, and averaged 0.3 too low above 5 eV. The DFT code calculates the quasiparticle levels and solves the equation. Our own scripts extrapolate both in k-points and basis, subtract the binding from the gap, and use the Wannier–Mott formula for an exciton that is too wide.", "caveats": ["No parameter was fitted to measurement, but r²SCAN is G₀W₀'s usual start here because it came nearest to measured gaps in tests, which may have included this crystal."]}, "notes": ["Optical gap by G₀W₀ and the Bethe–Salpeter equation, in the DFT code, from r²SCAN's states on its structure from r²SCAN+rVV10. Spin–orbit coupling, phonons and the ions' screening are left out."], "structure": {"cell": {"a": 8.969, "b": 7.933, "c": 12.452, "beta": 90.12}, "sites": [["Rb", "4e", 0.0097, 0.0602, 0.3322], ["Pb", "4e", 0.2485, 0.566, 0.4935], ["Pb", "4e", 0.4941, -0.0138, 0.6748], ["Cl", "4e", 0.0414, 0.1808, 0.0753], ["Cl", "4e", 0.2768, 0.152, 0.8102], ["Cl", "4e", 0.2712, 0.6859, 0.7212], ["Cl", "4e", 0.2825, 0.5418, 0.9985], ["Cl", "4e", 0.4569, 0.1676, 0.0966]], "relaxed_in": "r²SCAN+rVV10", "starting_structure": "a guess, made by putting other elements into another crystal's structure, and relaxing or resizing it with learned potentials"}, "values": {"optical_gap_by_G₀W₀_and_the_Bethe–Salpeter_equation_in_eV": "4.91 (estimated for the indirect exciton, with the direct one at 5.06 eV)", "energy_of_the_lowest_direct_exciton_by_G₀W₀_and_the_Bethe–Salpeter_equation_in_eV": 5.06, "excess_of_the_least_direct_gap_over_the_band_gap_by_G₀W₀_before_the_exciton_in_eV": 0.15, "binding_energy_of_the_exciton_that_the_optical_gap_counts_in_eV": 0.72, "band_gap_by_G₀W₀_before_the_exciton_in_eV": 5.63, "is_found_to_have_a_dark_or_weak_lowest_exciton_with_no_bright_line_within_0.4_eV_(counted_as_no_if_its_brightness_isn't_calculated)": false}, "notes_on_the_results": {"notes": ["Band gap by G₀W₀: 5.63 eV, indirect, from Γ to the zone-boundary point k = (0, 0.5, 0.5). The least direct gap is 5.78 eV, at a point near k = (0.1, 0.28, 0.19). Here k is in the reciprocal axes of the conventional cell.", "On r²SCAN's bands, all moved by one shift, the equation binds the lowest singlet exciton by 0.75 eV below the least direct gap, with an electronic permittivity of 3.54 in the random-phase approximation, after numerical corrections to the 0.69 and 0.69 eV that meshes of 12 and 24 k-points give. On G₀W₀'s own levels, by a run on a coarse mesh, that becomes 0.72 eV.", "The lowest singlet is dark, with an oscillator strength under 0.0001 per nm³. It sets the optical gap all the same, since it can still absorb a little, by itself or with a phonon. The first bright line lies about 128 meV above it.", "Optical gap: 4.91 eV, with a numerical error of about 0.08 eV. That is an estimate of the indirect exciton's energy. Only the direct exciton is calculated, which lies at 5.06 eV, and the indirect one is taken to be bound as strongly. A compact exciton gains less from an indirect gap, so the real edge may lie somewhat higher. Light makes an indirect exciton only with a phonon, so absorption begins weakly.", "Spin–orbit coupling narrows r²SCAN's gap by 0.64 eV, which isn't included."], "on_the_method": {"caveats": ["Optical gap: 4.91 eV, with a numerical error of about 0.08 eV. That is an estimate of the indirect exciton's energy."], "uncertainty_of_the_calculation": {"optical gap": "0.08 eV"}}}, "run_times": {"this_calculation": ["G₀W₀@r²SCAN quasiparticle energies with their ground state, 2 runs (32 atoms): 57 s (1 k-point, 2,341 bands, 105 eV screening cutoff) and 61 s (4 k-points, 2,156 bands, 100 eV screening cutoff) on 16 vCPUs.", "G₀W₀@r²SCAN quasiparticle energies with their ground state, 3 runs (32 atoms): from 57 s (1 k-point, 4,440 bands, 165 eV screening cutoff) to 4.3 min (1 k-point, 8,610 bands, 260 eV screening cutoff) on 60 vCPUs (AMD EPYC), summing to 7.1 min.", "G₀W₀@r²SCAN quasiparticle energies with their ground state (32 atoms, 1 k-point, 2,156 bands, 100 eV screening cutoff): 67 s on 4 vCPUs (AMD EPYC).", "r²SCAN+rVV10 single point with band energies (32 atoms, 12 k-points, bands at 1 k-point): 22 s on 16 vCPUs (Intel Xeon).", "r²SCAN single point (32 atoms, 12 k-points): 28 s on 4 vCPUs (AMD EPYC).", "r²SCAN single point (32 atoms, 48 k-points): 59 s on 16 vCPUs (Intel Xeon).", "r²SCAN single point with band energies, 9 runs (32 atoms): from 7 s (12 k-points, bands at 3 k-points) to 54 s (48 k-points, bands at 53 k-points) on 16 vCPUs, summing to 3.6 min.", "r²SCAN DFPT permittivity and Born charges with their ground state (32 atoms, 18 k-points, 4×4×4 k-mesh for the field's response in a reduced basis): 7.3 min on 16 vCPUs (AMD EPYC).", "BSE@r²SCAN singlet and triplet excitons with their ground state and RPA screening, 4 runs (32 atoms, 55 valence and 12 conduction bands, 711 empty bands in the screening, 50 eV screening cutoff): from 2.6 min (8 k-points) to 9.0 min (24 k-points) on 16 vCPUs, summing to 20 min.", "BSE@r²SCAN singlet and triplet excitons with their ground state and RPA screening (32 atoms, 8 k-points, 80 valence and 47 conduction bands, 2,322 empty bands in the screening, 110 eV screening cutoff): 7.2 min on 32 vCPUs (AMD EPYC).", "BSE@G₀W₀@r²SCAN singlet exciton with its quasiparticle energies and ground state (32 atoms, 12 k-points, 55 valence and 12 conduction bands, 2,012 empty bands in the screening, 100 eV screening cutoff): 76 min on 16 vCPUs (AMD EPYC).", "r²SCAN+SOC single point with band energies (32 atoms, 12 k-points, with a search for the band edges over many further k-points): 66 s on 16 vCPUs (AMD EPYC).", "Together these used 41 vCPU-hours."]}}